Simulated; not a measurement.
{"property": "core-level binding energies and their shifts (XPS)", "surface": "Si(100)-(2×1), with one F on each dimer atom", "species": "AlMe2Cl (chlorodimethylaluminium), adsorbed whole. Its Al is bonded to 1 F of the surface.", "structure_from": "r²SCAN+rVV10 in our DFT code relaxed it, after a search with a learned potential. It's the lowest structure found in which the adsorbate stays whole, but the search also met a lower product of a reaction. In that functional it lies at -0.92 eV from the clean slab and the free adsorbate.", "series": ["Core levels after adsorption of the methylaluminium chlorides on Si(100)-(2×1), with one F on each dimer atom, changing the number of Cl", "Core levels after adsorption of compounds of Al on Si(100)-(2×1), with one F on each dimer atom, changing the ligands", "Core levels after adsorption of AlMe2Cl on Si(100), changing how the surface is ended"], "slab": "The slab was cut from the bulk crystal, with 7 atomic layers and an H-capped back. The lowest 2 layers and their H are held. Here its cell has 56 Si, 22 H, 8 F, Al, 2 C and Cl in all, on 1.18 nm², which makes 0.85 of the added species per nm².", "definition": "A binding energy is the energy that takes one electron out of that atom's core shell, with the other electrons relaxed and the nuclei held, as in the main line of an X-ray photoelectron spectrum (XPS). It counts from the clean face's vacuum level, with the substrate's own lines held where they are on the clean face, as spectra are aligned in practice. A measured spectrum counts from the sample's Fermi level, and so lies several eV lower, so it's the distances between the lines here, the substrate's included, that compare with one. A shift is this line less the other, so that a positive one is a higher binding energy. Its initial-state part is the change in the depth of the shell's Kohn–Sham level without a hole, and its final-state part is the rest, which is negative where the hole is better screened. Satellites, multiplets and vibrations are left out.", "method": "Plane-wave PAW DFT in VASP 6.6.1, in r²SCAN, HSE06 and PBEsol, all on that one structure, with a cutoff of 450 eV, real-space projectors, Gaussian smearing of 0.05 eV, a shifted 2×2 mesh, and the Coulomb kernel cut off across the vacuum. The PAW files are Si_GW, H, F, Al_GW, C and Cl_GW. Each energy is the difference of two self-consistent total energies, with and without the hole (ΔSCF). The hole is spherical and has no spin, and the rest of the core is frozen. The runs have no spin. The electron leaves the slab. Our own classical correction turns the thin slab, with a hole in every cell, into a thick solid with one hole. It treats the hole as a charge in a layered dielectric (after Komsa and Pasquarello, Phys. Rev. Lett. 110, 095505, 2013), whose permittivity is the slab's own answer to a field in r²SCAN. With a hole the bands' fillings are held, with few or no empty bands, so VASP's warnings of too few bands and of their order are expected. The energy is minimised until a step gains under 3 meV, or for at most 16 steps (twice, if those still gain over 30), in PBEsol from the ground state's orbitals, and then in each other functional from the last one's. That aims at the state which grows out of the ground state, though where the hole pulls an empty level down, electrons can drift into it. HSE06 took one point of that mesh, plus r²SCAN's change from there to the whole mesh. Charges are Bader's, from critic2, and count the hole's own. They're only a rough guide to a shift, since a hole makes its atom's basin swell, and the border between two atoms of one element moves easily. So a species' gain of Bader electrons overstates what the hole draws from the slab, most of all where its atom is bonded to the surface. A bond here is a distance within about 0.4 Å of the sum of two covalent radii.", "scale": "The calculation gives only differences, so each functional is made to match one measured line of each element, which no shift depends on: Al 2p3/2 at 72.7 eV from the Fermi level in aluminium (as given by Preobrajenski et al., 2021), with HSE06 made to match r²SCAN on AlCl3 gas instead; Cl 2p3/2 at 207.39 eV in HCl gas (as given by Beach, 1985); C 1s at 290.84 eV in CH4 gas (as given by Wang and Chong, 2025); F 1s at 694.31 eV in HF gas (as given by Beach, 1985); Si 2p3/2 at 107.1 eV in SiH4 gas (our estimate from the 107.3 eV that Ozaki et al., 2016 give for Si 2p, which we take for the doublet's centre). ", "known_errors": "Our lab check was on bare and ended faces of Si, Ge, diamond and SiC, small organic molecules on Si and Ge, and bare III–V faces. r²SCAN missed 31 measured shifts between two lines of one element in one sample by 0.12 eV on average, or 25% of their mean size (HSE06 by 0.12 eV and PBEsol by 0.14 eV), and by 0.6 at most, and had the right sign in 24 of the 25 of 0.2 eV or more. It missed 6 distances between lines of unlike elements by 0.17 eV on average, or 0.06% (HSE06 by 0.16 eV and PBEsol by 0.24 eV), and by 0.3 at most. In a change of those from one species or surface to another it missed by 0.23 eV, or 25% of the changes' mean size. That met our own marks. It had no case like this one, with such a species on this sort of substrate, so these values' errors may be larger. The scale of Al is set in a metallic crystal, and carries over to other materials less well. On such scales r²SCAN's binding energies of gases were off from measurements by -0.1 to +0.1 eV for Sn, -1.2 to -0.3 eV for Ti, -1.1 to -0.3 eV for Cr, +0.3 to +0.4 eV for Fe and +0.2 to +0.9 eV for Co (at most 0.3%), and no other element was tested. A distance between such a line and another element's has that error too, and shifts between like compounds should be surer. On the molecules by which we chose the PAW files, r²SCAN's shifts differed on average from those of all-electron PySCF, whose whole core relaxes, by 0.15 eV for Al (6%; 6 molecules; 0.09 eV in the final-state part alone), 0.09 eV for Cl (3%; 7 molecules; 0.03 eV in the final-state part alone), 0.05 eV for C (1%; 10 molecules; 0.03 eV in the final-state part alone), 0.03 eV for F (3%; 8 molecules; 0.01 eV in the final-state part alone) and 0.18 eV for Si (7%; 6 molecules; 0.11 eV in the final-state part alone). In tests on a few insulators and semiconductors, a line moved by 0.03 eV on average and 0.16 at most with the holes twice as far apart, at the same coverage (21 holes, in PBEsol); by 0.03 eV on average and 0.10 at most with a thicker slab (9 holes, in PBEsol); by 0.01 eV on average and 0.08 at most with a finer k-mesh (15 holes, in PBEsol); by 0.03 eV on average and 0.13 at most with a cutoff of 600 eV and exact projectors (9 holes, in r²SCAN). No shift of a surface species from a free molecule was checked against measurements, and such a one also has the error of the face's vacuum level. The lines are for this coverage, and include the field of the species in the other cells. In three PBEsol tests outside metals, a quarter of the coverage moved a line by 0.14 to 0.37 eV, or 14 to 27% of the species' change to the vacuum level. A line also depends on its structure: bonds 0.02 Å shorter moved one molecule's Hf 4f by 0.22 eV.", "substrate": {"about": "Its own lines are of a hole on one atom near the clean slab's middle, which is only 6 Å under its outermost atoms, moved by their initial-state shifts to the mean of that element's atoms there.", "binding_energy_eV": {"Si 2p3/2": {"r²SCAN": 105.54, "HSE06": 105.72, "PBEsol": 105.63}}, "standard_deviation_of_those_atoms'_levels_in_r²SCAN_eV": {"Si": 0.11}, "electronic_permittivity_in_the_slab's_middle_in_r²SCAN": 11.4, "change_of_the_vacuum_level_from_the_clean_face's_in_r²SCAN_eV": -0.31}, "lines": [{"line": "Al 2p3/2", "atom": "Al1", "which_is": "Al in AlMe2Cl, bonded to 2 C and Cl, and to F of the surface", "atoms_like_it_with_itself": 1, "bond_lengths_ang": {"C": [1.93, 1.94], "Cl": [2.2], "surface F": [1.96]}, "height_over_the_clean_face's_outermost_heavy_atom_ang": 1.2, "binding_energy_eV": {"r²SCAN": 79.54, "HSE06": 79.51, "PBEsol": 79.38}, "shifts": [{"from": "free AlMe2Cl's Al bonded to 2 C and Cl", "eV": {"r²SCAN": -0.91, "HSE06": -0.92, "PBEsol": -0.99}, "initial-state_part_in_r²SCAN_eV": 0.53, "final-state_part_in_r²SCAN_eV": -1.44}], "in_r²SCAN": {"bader_charge_without_and_with_the_hole_e": [2.32, 2.42], "species'_gain_of_bader_electrons_with_the_hole": 0.15, "correction_for_the_hole's_images_already_included_eV": 3.05}}, {"line": "Cl 2p3/2", "atom": "Cl2", "which_is": "Cl in AlMe2Cl, bonded to Al", "atoms_like_it_with_itself": 1, "bond_lengths_ang": {"Al": [2.2]}, "height_over_the_clean_face's_outermost_heavy_atom_ang": -0.1, "binding_energy_eV": {"r²SCAN": 204.37, "HSE06": 204.37, "PBEsol": 204.35}, "shifts": [{"from": "free AlMe2Cl's Cl bonded to Al", "eV": {"r²SCAN": -0.98, "HSE06": -0.96, "PBEsol": -1.02}, "initial-state_part_in_r²SCAN_eV": 1.02, "final-state_part_in_r²SCAN_eV": -2.0}], "in_r²SCAN": {"bader_charge_without_and_with_the_hole_e": [-0.79, -0.04], "species'_gain_of_bader_electrons_with_the_hole": 0.16, "correction_for_the_hole's_images_already_included_eV": 2.77}}, {"line": "C 1s", "atom": "C3", "which_is": "C in AlMe2Cl, bonded to 3 H and Al", "atoms_like_it_with_itself": 2, "bond_lengths_ang": {"H": [1.09, 1.09, 1.09], "Al": [1.93]}, "height_over_the_clean_face's_outermost_heavy_atom_ang": 2.8, "binding_energy_eV": {"r²SCAN": 289.06, "HSE06": 289.11, "PBEsol": 289.14}, "shifts": [{"from": "free AlMe2Cl's C bonded to 3 H and Al", "eV": {"r²SCAN": -0.84, "HSE06": -0.83, "PBEsol": -0.86}, "initial-state_part_in_r²SCAN_eV": 0.2, "final-state_part_in_r²SCAN_eV": -1.04}], "in_r²SCAN": {"bader_charge_without_and_with_the_hole_e": [-0.74, -1.39], "species'_gain_of_bader_electrons_with_the_hole": 0.09, "range_of_the_like_atoms'_initial-state_shifts_from_this_one_eV": [0.0, 0.16], "correction_for_the_hole's_images_already_included_eV": 3.38}}, {"line": "F 1s", "atom": "F4", "which_is": "surface F bonded to Si, and to Al of the species", "atoms_like_it_with_itself": 1, "bond_lengths_ang": {"Si": [1.69], "species Al": [1.96]}, "height_over_the_clean_face's_outermost_heavy_atom_ang": 0.1, "binding_energy_eV": {"r²SCAN": 693.06, "HSE06": 692.99, "PBEsol": 692.89}, "in_r²SCAN": {"bader_charge_without_and_with_the_hole_e": [-0.91, -0.12], "correction_for_the_hole's_images_already_included_eV": 2.71}}], "agreement_of_the_functionals": {"shifts_whose_sign_they_agree_on": 3, "shifts_whose_sign_they_disagree_on": 0, "their_mean_span": "0.05 eV, or 6% of the shifts' mean size"}, "clean_face's_top_atoms'_binding_energies_in_r²SCAN_eV": ["F bonded to Si, 0.0 Å deep: 691.65"], "structure": {"about": "In Å, with z along the outward normal. The atoms with lines are numbered, and the rest of the species and the slab's nearest atoms follow.", "cell_ang": [[10.872, 0.0, 0.0], [0.0, 10.872, 0.0], [0.0, 0.0, 24.0]], "atoms": ["Al1 0.00 0.00 0.00", "Cl2 -1.65 -0.52 -1.36", "C3 -0.01 -1.07 1.61", "F4 1.28 -0.95 -1.14", "C 0.69 1.80 -0.25", "H 0.07 2.55 0.24", "H 0.75 2.08 -1.31", "H 1.70 1.90 0.16", "H 0.94 -1.02 2.14", "H -0.23 -2.12 1.40", "H -0.78 -0.72 2.31", "Si 1.49 -1.23 -2.79", "F 3.80 1.96 -1.21", "F -2.11 2.46 -1.12", "F 0.83 4.94 -1.21", "F -1.68 -3.66 -1.16", "F -4.80 -0.55 -1.18", "Si 3.18 -2.93 -2.77", "Si -0.52 3.46 -3.89", "Si -0.41 -2.08 -3.87", "Si -3.22 0.77 -3.86", "F 3.53 -3.28 -1.25", "Si 2.32 0.65 -3.91", "Si -2.37 2.63 -2.69", "Si 0.42 5.27 -2.72"]}, "run_times": ["the ground state of a slab in VASP, in PBEsol and then r²SCAN, with its answer to a field (90 atoms): 1,010 s on 16 vCPUs (AMD EPYC).", "the ground state of a slab in VASP, in PBEsol and then r²SCAN and then HSE06 (90 atoms): 769 s on 16 vCPUs (AMD EPYC).", "a core hole of a slab in VASP, in PBEsol and then r²SCAN, 4 runs (90 atoms): 278 to 568 s each on 16 vCPUs (AMD EPYC, Intel Xeon).", "a core hole of a slab in VASP, in PBEsol and then r²SCAN and then HSE06, 4 runs (90 atoms): 298 to 431 s each on 16 vCPUs (AMD EPYC, Intel Xeon)."]}